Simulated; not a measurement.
{"formula": "LiN", "space_group": "Immm", "property": "optical response and colour of a metal", "method": {"name": "r²SCAN", "program": "dft", "known_error": "In our tests on 21 metals, its reflectance near 633 nm missed the measured one by 4 percentage points in the median, but by 19 to 28 in copper, TiN and AuAl₂, and in an earlier test by 38 in VN."}, "notes": ["The spectrum is that of independent particles, without local fields or spin–orbit coupling. The free electrons' damping isn't calculated, but taken as 0.1 eV. The transitions between bands are smeared by 0.1 eV, and their lifetimes, which would smooth peaks and dips, are left out.", "A reflectance is a flat surface's at normal incidence, and the colour is that of its mirror reflection in daylight. They and ε are means over polarisations. The film is free-standing and has that mean ε, and the sunlight is AM1.5G. The sphere is far smaller than the wavelength, and a value for a range is a mean over photon energy. The dip is the lowest clear local minimum from 390 to 750 nm, and its place is only rough.", "The lowest plasmon is taken as the first energy at which ε₁ rises through zero with an ε₂ under 2, or under 5 if that zero is sharp. The strongest peak of energy loss can lie far higher."], "values": {"unscreened_plasma_energy_of_free_electrons_eV": 3.83, "least_unscreened_plasma_energy_over_polarisations_eV": 2.16, "polarisation_of_plasmon_and_onset": "along a", "lowest_plasmon_eV": 4.13, "interband_onset_eV": 0.63, "width_of_clear_window_above_plasmon_eV": 1.67, "reflectance_percent": {"450 nm": 56, "550 nm": 53, "633 nm": 56, "650 nm": 55}, "permittivity_at_633_nm": {"ε1": -5.6, "ε2": 9.6}, "dip_in_reflectance": {"wavelength_nm": 480, "reflectance_percent": 52}, "interband_ε2": {"0.5 eV": 4.7, "0.75 eV": 9.2, "1 eV": 12, "1.25 eV": 9.2, "1.5 eV": 11, "2 eV": 8.2, "3 eV": 0.84, "5 eV": 1.3}, "plasmonic_quality_−ε1/ε2_at_633_nm": 0.58, "colour_CIELAB": {"L*": 78, "a*": 3, "b*": -2, "C*": 3}, "sunlight_absorbed_by_an_opaque_piece_percent": 45, "daylight_through_a_10_nm_film_percent": 53, "width_of_hyperbolic_range_eV": 2.03, "absorption_of_a_small_sphere_in_water_um2_per_um3": {"400 to 700 nm": 53, "700 to 1350 nm": 6.1}, "mean_interband_ε2_from_800_to_2500_nm": 9.5}, "structure": {"cell": {"a": 3.06, "b": 4.404, "c": 10.623}, "sites": [["Li", "2a", 0, 0, 0], ["Li", "2c", 0.5, 0.5, 0], ["Li", "4i", 0, 0, 0.2479], ["N", "8l", 0, 0.3569, 0.1225]], "relaxed_in": "r²SCAN", "starting_structure": "a calculated one from the Open Quantum Materials Database"}, "ground_state": {"method": "r²SCAN", "program": "dft", "energy_above_hull_meV_per_atom": 0, "magnetic_order": "none"}, "notes_on_the_results": {"notes": ["The free electrons' plasma energy is 3.83 eV (5.9 along a, 2.2 along b and 2.2 along c). The plasmon is given for light polarised along a, where the crystal conducts best. With the transitions between bands, the lowest plasmon lies at 4.13 eV, where that polarisation's ε₁ rises through zero and ε₂, with the free electrons' part, is 0.08. By axis, the lowest plasmons are: 4.13 eV along a, 0.89 eV along b and 4.59 eV (a zero at 0.44 eV is too damped) along c.", "Up to 8 eV, the mean ε₂ of the transitions between bands has local peaks of 13 at 0.9 eV, 11 at 1.5 eV, 1.8 at 4.8 eV and 5.2 at 7.3 eV. For light polarised along a, the ε₂ of the transitions between bands first reaches 1 at 0.63 eV. It stays under 1 from the plasmon up to 5.80 eV, which is a clear window of 1.67 eV.", "At 633 nm, by axis, ε is −8.7 + 3.1i along a, 3.2 + 3.9i along b and −11 + 22i along c. Depending on the polarisation, it reflects 81% along a, 20% along b and 66% along c, a contrast of 62 points by the unrounded values.", "Between 0.5 and 5 eV, a small sphere of it in water absorbs with its most prominent peak at 3.46 eV, where its cross-section for each volume is 221 μm² per μm³ and ε is −3.5 + 0.57i for the polarisation that absorbs most. The sphere's plasmon needs ε₁ near −3.5 and a small ε₂.", "From 2.51 eV to 4.54 eV the crystal is hyperbolic: ε₁ is negative for one polarisation and positive for another, and in both larger in size than ε₂. The loss matters least at 3.81 eV, where ε is −0.58 + 0.10i along a, 5.4 + 0.64i along b and −2.0 + 0.24i along c. Its lower end is set by the positive ε₁, and just beyond it ε is 1.7 + 1.7i along b. Its upper end is set by the negative ε₁, and just beyond it ε is −0.08 + 0.10i along c. The next widest such range is from 0.99 to 1.88 eV."]}, "run_times": {"this_property": ["r²SCAN single point with independent-particle optics (8 atoms, 800 k-points, 26 empty bands): 8.0 min on 4 vCPUs (AMD EPYC)."]}}